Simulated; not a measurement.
{"formula": "Mg2Si", "space_group": "Fm-3m", "property": "point defect", "of": {"defect": "Al on Mg's site"}, "method": {"name": "r²SCAN supercell at one k-point, searched from several starting structures in PBEsol, corrected for its size, and set against HSE06's band edges, with the energies of the states that are stable or nearly so from a larger supercell of 108 atoms", "program": "VASP 6.6.1, with our DFT code for the band edges and the permittivity, and pydefect 0.10.1 for the correction", "known_error": "Twenty donors' levels were 0.15 eV from measured ones on average, but the seven deeper than 0.1 eV were 0.4 off and the worst 1.4; formation energies were 0.5 eV off for Schottky and Frenkel pairs, nearly all in halides, and a like calculation of neutral oxygen vacancies was 0.8 eV off; those tests had no larger supercell."}, "notes": ["Charges from +1 to −1 were calculated, in a supercell of 48 atoms whose images lie 11.0 Å apart. There, at one mean-value k-point, away from Γ, VASP relaxed eight defect structures with PBEsol, and then, with r²SCAN, the best at each charge that the defect held. A relaxation stops, often at its first step in the second functional, once it is predicted to gain under 4 meV more in the first or 8 meV in the second, and that gain is counted. One that runs out of steps may have up to 50 meV left. The size correction (after Kumagai and Oba) uses a static permittivity of 19.7.", "Aligned by the mean electrostatic potential, HSE06's valence-band top lies 0.18 eV below r²SCAN's, and its conduction-band bottom 0.06 eV below r²SCAN's, whose gap is 0.45 eV with the supercell's settings. Unless it is said below, a deep level stays put while those edges move, so its depth changes by that edge's shift.", "A DX centre isn't ruled out, since the search has missed that deep state of charge −1 in other such donors. Only the nearest neighbours are listed, so longer bonds may be left out."], "caution": "The crystal's structure or ground state is in some doubt; see the notes after the results.", "values": {"host_band_gap_eV": 0.56, "stable_charges": [1, 0], "further_charges_may_be_stable": true, "transition_levels": [{"charges": "+1/0", "above_valence_band_eV": 0.55, "below_conduction_band_eV": 0.01, "kind": "shallow donor"}], "formation_energy_with_fermi_level_at_valence_band_top_eV": {"+1": -0.06, "0": 0.49}, "formation_energy_with_fermi_level_in_mid_gap_eV": 0.22, "growth_for_these_energies": {"favours_the_defect": "most", "chemical_potentials_from_elements_at_0_K_eV": {"Al": 0.0, "Mg": -0.3}, "in_equilibrium_with": ["elemental Al", "elemental Si"]}}, "structure": {"cell": {"a": 6.338}, "sites": [["Mg", "8c", 0.25, 0.25, 0.25], ["Si", "4a", 0, 0, 0]], "relaxed_in": "r²SCAN", "starting_structure": "a measured one from the Crystallography Open Database"}, "ground_state": {"method": "r²SCAN", "program": "our DFT code", "energy_above_hull_meV_per_atom": 0, "magnetic_order": "none"}, "notes_on_the_results": {"notes": ["With r²SCAN, VASP also relaxed the states that are stable or nearly so in a larger supercell, of 108 atoms whose images lie 14.2 Å apart, and corrected them likewise. That changed their energies by −0.03 eV at +1. The results include those changes, while the structures and any other state's energy are the first cell's. Counting from the valence-band top, the first cell alone gave (+1/0) shallow, under 0.01 eV from the conduction-band bottom by a hydrogen-like model.", "The level (+1/0) is shallow: no deeper state of its electron was found by a search that began in PBEsol, and a hydrogen-like model with a calculated band mass of 0.28 free-electron masses binds it by under 0.01 eV.", "At a charge of +1, it has 4 Si at 2.64 Å and 6 Mg at 3.18 Å, where Mg had 4 Si at 2.74 Å and 6 Mg at 3.17 Å.", "With the Fermi level less than 0.06 eV above the valence-band top its energy is below zero, so it would form until it had pushed the Fermi level back.", "The remaining notes are on the crystal's structure and ground state.", "In r²SCAN, a gap as narrow as this crystal's is often half the real one, or less."]}, "run_times": {"this_property": ["Our DFT code, r²SCAN single point (3 atoms, 5×5×5 k-mesh): 4 s on 4 vCPUs (AMD EPYC).", "Our DFT code, HSE06 single point with band energies (3 atoms, 6×6×6 k-mesh, bands at 1 k-point): 7 s on 16 vCPUs (AMD EPYC).", "Our DFT code, r²SCAN single point with band energies (3 atoms, 7×7×7 k-mesh, bands at 4 k-points): 4 s on 4 vCPUs (AMD EPYC).", "Our DFT code, r²SCAN DFPT Γ-point phonons, permittivity and Born charges with their ground state (3 atoms, 6×6×6 k-mesh, 9×9×9 k-mesh for the density and further k-points of its own for the field's response): 16 s on 4 vCPUs (AMD EPYC).", "pydefect, finite-size charge corrections, 8 runs: 2 to 3 s each on 4 vCPUs (AMD EPYC), summing to 22 s.", "Its runs, timed or not, include those on the perfect crystal, and any on an element, but not those behind its hull of competing phases."]}}